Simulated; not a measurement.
{"formula": "YMnF5", "space_group": "C2/c", "property": "effective masses", "method": {"name": "r²SCAN+U without spin–orbit coupling or phonons, as the bare bands' conductivity masses, averaged over each edge's carriers at 300 K", "program": "The DFT code and BoltzTraP2 26.3.1"}, "notes": ["A carrier's mass is the harmonic mean over directions.", "The distance to the next band is the least at one k-point, among the states within 0.1 eV of the edge.", "The moments are held in their order, which a real crystal may have lost at 300 K. Another order, even of nearly the same energy, can halve or double a heavy mass.", "Values are capped at 50 mₑ. A heavier mass is only rough, and the interpolation's noise can make it far too light.", "These masses can depend strongly on the U, and with the same U two codes differed by a quarter in one of our tests. Real carriers in such a crystal may hop as small polarons, which are left out.", "Coordinates of k are in the reciprocal axes of the conventional cell.", "The remaining notes are on the crystal's structure and ground state.", "In our tests on five chlorides and bromides, the gap in r²SCAN with a U was up to 1.5 eV too narrow. We have tested no fluoride, whose gap may be several eV too narrow.", "r²SCAN+U can choose the wrong magnetic order, or give one to a crystal that really has none."], "caution": "Some of these results are doubtful; see the notes after them.", "structure": {"cell": {"a": 9.132, "b": 6.852, "c": 7.591, "beta": 113.96}, "sites": [["Y", "4e", 0, 0.4493, 0.25], ["Mn", "4a", 0, 0, 0], ["F", "4e", 0, 0.1238, 0.25], ["F", "8f", 0.009, 0.3187, 0.963], ["F", "8f", 0.245, 0.0287, 0.6288]], "relaxed_in": "r²SCAN+U (U = 1.7 eV on Mn)", "starting_structure": "a calculated one from the Alexandria database"}, "values": {"electron_mass_mₑ": 0.65, "electron_masses_by_direction_mₑ": {"along b": 0.62, "along c": 0.63, "normal to the bc plane": 0.7}, "electron_density_of_states_mass_mₑ": 0.64, "effective_density_of_conduction_states_at_300_K_per_cm3": 1.3e+19, "conduction_bottom_at": "Γ", "distance_to_the_next_conduction_band_of_its_spin_eV": 1.11, "hole_mass_mₑ": "over 50", "hole_masses_by_direction_mₑ": {"along b": 42, "along c": 43, "normal to the bc plane": "over 50"}, "hole_density_of_states_mass_mₑ": 27, "effective_density_of_valence_states_at_300_K_per_cm3": 3.5e+21, "valence_top_at": "zone-boundary point k = (0.5, 0.5, −0.5)", "distance_to_the_next_valence_band_of_its_spin_eV": 0.54}, "ground_state": {"method": "r²SCAN+U", "program": "dft", "energy_above_hull_meV_per_atom": 70, "magnetic_order": "antiferromagnetic"}, "notes_on_the_results": {"notes": ["Holes, whose edge lies at the zone-boundary point k = (0.5, 0.5, −0.5): 42.1 mₑ along b, 43.0 along c and 250 normal to the bc plane, with a harmonic mean of 59. Their density-of-states mass, with all bands and valleys, is 27.0 mₑ. At the edge's own wavevector, the next band of its spin lies 0.54 eV lower. Among the states within 0.1 eV of the edge, that vertical distance is no smaller."], "on_the_method": {"known_error": "We have no test on magnets or on bands as narrow as its holes', whose masses depend strongly on the functional and the U, and whose real carriers often hop as small polarons."}}, "run_times": {"this_property": ["r²SCAN+U single point with band energies, 6 runs (14 atoms, 192 k-points, spin-polarised): from 19 s (bands at 1 k-point) to 42 s (bands at 320 k-points) on 16 vCPUs (AMD EPYC), summing to 3.2 min.", "BoltzTraP2, band interpolation and Boltzmann transport (14 atoms, 4 bands, 513 irreducible k-points): 8 s on 4 vCPUs (AMD EPYC).", "Together these used 52 vCPU-minutes."]}}